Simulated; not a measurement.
{"formula": "RbKLiAs", "space_group": "R3m", "property": "effective masses", "method": {"name": "r²SCAN+rVV10 without spin–orbit coupling or phonons, as the bare bands' conductivity masses, averaged over each edge's carriers at 300 K", "program": "The DFT code and BoltzTraP2 26.3.1", "known_error": "In our tests against HSE06 with spin–orbit coupling, r²SCAN's mean masses were 8% off for the electrons of 12 semiconductors and 13% off for the holes of nine, which were mostly too light."}, "notes": ["A carrier's mass is the harmonic mean over directions.", "The distance to the next band is the least at one k-point, among the states within 0.1 eV of the edge.", "Spin–orbit coupling splits a degenerate valence top, and can make the holes' density-of-states mass lighter.", "Values are capped at 50 mₑ. A heavier mass is only rough, and the interpolation's noise can make it far too light."], "caution": "The crystal's structure or ground state is in some doubt; see the notes after the results.", "values": {"electron_mass_mₑ": 0.19, "electron_masses_by_direction_mₑ": {"in the ab plane": 0.18, "along c": 0.19}, "electron_density_of_states_mass_mₑ": 0.17, "effective_density_of_conduction_states_at_300_K_per_cm3": 1.8e+18, "conduction_bottom_at": "Γ", "distance_to_the_next_conduction_band_eV": 3.35, "hole_mass_mₑ": 1.8, "hole_masses_by_direction_mₑ": {"in the ab plane": 1.2, "along c": "over 50"}, "hole_density_of_states_mass_mₑ": 6.0, "effective_density_of_valence_states_at_300_K_per_cm3": 3.7e+20, "valence_top_at": "Γ", "distance_to_the_next_valence_band_eV": 0.0}, "structure": {"cell": {"a": 4.908, "c": 18.186}, "sites": [["Rb", "3a", 0, 0, 0], ["K", "3a", 0, 0, 0.2028], ["Li", "3a", 0, 0, 0.4451], ["As", "3a", 0, 0, 0.7782]], "relaxed_in": "r²SCAN+rVV10", "starting_structure": "a calculated one from the Alexandria database"}, "ground_state": {"method": "r²SCAN+rVV10", "program": "dft", "energy_above_hull_meV_per_atom": 83, "magnetic_order": "none"}, "notes_on_the_results": {"notes": ["Holes, whose edge lies at Γ: 1.18 mₑ in the ab plane and 55 along c, with a harmonic mean of 1.75. Their density-of-states mass, with all bands and valleys, is 5.98 mₑ. Two bands meet at the edge, to within 5 meV.", "The remaining notes are on the crystal's structure and ground state.", "The crystal's relaxation moved far from the starting structure.", "At its size, the gap in r²SCAN+rVV10 is typically 20 to 40% too narrow, by our tests, and can be under half the real one."]}, "run_times": {"this_property": ["r²SCAN+rVV10 single point with band energies, 5 runs (4 atoms, 196 k-points): from 6 s (bands at 1 k-point) to 23 s (bands at 282 k-points) on 4 vCPUs (Intel Xeon), summing to 70 s.", "r²SCAN+rVV10 single point with band energies, 2 runs (4 atoms, 196 k-points, bands at 320 k-points): 9 to 15 s each on 16 vCPUs (Intel Xeon).", "BoltzTraP2, band interpolation and Boltzmann transport (4 atoms, 3 bands, 611 irreducible k-points): 40 s on 4 vCPUs (AMD EPYC).", "Together these used 14 vCPU-minutes."]}}